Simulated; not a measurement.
{"formula": "NiPt2Zn", "space_group": "Pmmm", "property": "electric field gradients and quadrupole couplings", "method": {"name": "r²SCAN", "program": "our DFT code", "known_error": "These runs use our DFT code's usual PAW data, as the ground state did."}, "notes": ["The gradients are for atoms at rest. Vzz is the tensor's principal value of largest size. A coupling is the size of eQVzz/h, for the isotope's tabulated quadrupole moment Q (Stone, IAEA, INDC(NDS)-0833, 2021).", "Spin–orbit coupling is left out, which can move the gradients at and beside Pt. In our tests it moved some heavy elements' by next to nothing, and Bi's in Bi₂Se₃ by over half.", "We haven't compared a gradient at Pt with measurement, so the known error doesn't cover it.", "The gradients are those of the magnetic state, whose order, uneven filling of the orbitals or slight distortion can give a site a gradient or an asymmetry that the structure's symmetry forbids. Where it makes a site's atoms differ, the largest is given. An NQR line leaves out the hyperfine field of that order, which would split it.", "The remaining notes are on the crystal's structure and ground state.", "r²SCAN can give a metal moments that are too large, or that the real one lacks, and can choose the wrong order."], "caution": "Some of these results are doubtful; see the notes after them.", "values": {"sites": {"Ni": {"Vzz_1e21_V_per_m2": 7.42, "asymmetry": 0.02, "isotope": "61Ni", "quadrupole_coupling_size_MHz": 29.1, "highest_NQR_line_MHz": 14.5}, "Pt": {"Vzz_1e21_V_per_m2": 12.1, "asymmetry": 0.05, "Vzz_axis": "along b"}, "Zn": {"Vzz_1e21_V_per_m2": -2.34, "asymmetry": 0.68, "isotope": "67Zn", "quadrupole_coupling_size_MHz": 6.91, "highest_NQR_line_MHz": 1.93}}}, "structure": {"cell": {"a": 2.793, "b": 3.543, "c": 5.531}, "sites": [["Ni", "1a", 0, 0, 0], ["Pt", "2t", 0.5, 0.5, 0.2458], ["Zn", "1c", 0, 0, 0.5]], "relaxed_in": "r²SCAN", "starting_structure": "a calculated one from the Alexandria database"}, "ground_state": {"method": "r²SCAN", "program": "our DFT code", "energy_above_hull_meV_per_atom": 22, "magnetic_order": "antiferromagnetic", "kind_of_order_is_decided_in_this_method": false}, "notes_on_the_results": {"notes": ["By Löwdin's projections in our DFT code, Pt's d orbitals hold 9.18 electrons, and dxy + dx²−y² − (dxz + dyz)/2 − dz² is −0.11, with z along the axis of Vzz. These counts move charge from anions to cations, so they compare only between sites with like neighbours, and to about 0.03 electron. A positive imbalance makes Vzz more positive, but uneven p orbitals, which aren't counted, often outweigh it.", "The gradient at Pt is what is left of large parts that cancel.", "The gradient at Ni is less sure than the known error says. In our repeats of gradients over 0.3 × 10²¹ V/m² that passed our other checks, our DFT code's and VASP's sizes differed by over a quarter at 17 of 48 sites of Ni, against 4% of the sites of most other elements.", "At Ni and Zn, a coarser mesh of k-points may change the gradient by up to a quarter, or by 0.04 × 10²¹ V/m² where it is small.", "The remaining notes are on the crystal's structure and ground state.", "Another structure of this formula, one from Alexandria in space group Cmmm, lies 16 meV per atom below the crystal.", "The magnetic order is undecided, since the lowest states are too close to rank with confidence."]}, "run_times": {"this_property": ["Our DFT code, r²SCAN single point with electric field gradients (8 atoms, 3,600 k-points, spin-polarised): 2.4 min on 16 vCPUs (Intel Xeon).", "Our DFT code, r²SCAN single point with electric field gradients on a coarser k-mesh as a check (8 atoms, 1,764 k-points, spin-polarised): 69 s on 16 vCPUs (Intel Xeon).", "Our DFT code, r²SCAN single point (8 atoms, 1,920 k-points, spin-polarised): 54 s on 16 vCPUs (Intel Xeon).", "Together these used 70 vCPU-minutes."]}}